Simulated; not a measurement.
{"formula": "K4CuNi3F12", "space_group": "Im-3m", "property": "refractive index and optical absorption", "method": {"name": "r²SCAN+U by independent particles, moved to HSE06's gap, without excitons, local fields, phonons or spin–orbit coupling", "program": "dft", "known_error": "We have no test on magnets, and in our tests on 54 other crystals with direct gaps over 1.2 eV, it missed the refractive index measured below the gap by 3% on average."}, "notes": ["The onsets share the error of HSE06's gap. In our tests on 44 magnetic insulators of 3d metals, HSE06 missed the measured gap, mostly an edge of absorption, by 0.7 eV on average, and was usually too wide.", "The remaining notes are on the crystal's structure and ground state.", "r²SCAN+U can choose the wrong magnetic order, or give one to a crystal that really has none."], "caution": "Some of these results are doubtful; see the notes after them.", "values": {"refractive_index_at_long_wavelengths": 1.48, "electronic_permittivity": 2.2, "refractive_index_at_589_nm": 1.49, "abbe_number": 76, "onset_of_direct_absorption_at_1_per_μm_eV": 4.25, "onset_above_band_gap_eV": 0.1, "onset_of_direct_absorption_at_10_per_μm_eV": 6.24, "direct_absorption_at_589_nm_per_μm": 0, "efficiency_of_an_ideal_solar_cell_0.5_μm_thick_by_direct_absorption_percent": 0.0}, "structure": {"cell": {"a": 8.032}, "sites": [["K", "8c", 0.25, 0.25, 0.25], ["Cu", "2a", 0, 0, 0], ["Ni", "6b", 0, 0.5, 0.5], ["F", "12d", 0.25, 0, 0.5], ["F", "12e", 0.2508, 0, 0]], "relaxed_in": "r²SCAN+U (U = 2.4 eV on Ni)", "starting_structure": "a calculated one from the Alexandria database"}, "ground_state": {"method": "r²SCAN+U", "program": "dft", "energy_above_hull_meV_per_atom": 13, "magnetic_order": "ferrimagnetic"}, "notes_on_the_results": {"notes": ["Every transition is moved up by 3.24 eV, which makes the least direct gap 4.23 eV, as in HSE06. The band gap in HSE06 is 4.15 eV, and without phonons nothing is absorbed between the two. The calculated cell is nearly 4 copies of a smaller one, whose bands it folds together, so the least direct gap here may be an indirect gap of that smaller cell.", "The transition across r²SCAN+U's least direct gap, at P in this cell's folded zone, is forbidden or nearly so: its Kane energy 2|p|²/m is under 0.01 eV. The first transition at that point whose mean Kane energy is 1 eV or more lies 2.22 eV higher.", "Some polarisation reaches 1 per μm at 4.24 eV, but from 4.46 to 5.69 eV none does, and only at 6.49 eV do they all. In between, the strongest absorption falls back to 0.00 per μm, at 4.66 eV.", "Up to 11 eV, the mean ε₂, smoothed by 0.1 eV, has peaks of 1.1 at 6.5 eV, 0.69 at 7.5 eV, 0.85 at 9.0 eV and 0.62 at 9.7 eV.", "The shift exceeds the gap that it corrects, so the strength of the absorption near the edge is uncertain. Where that absorption is strong, the index is uncertain too, even at long wavelengths. In a magnet one shift for all transitions is crude, and those within an ion's own shell, which colour many such crystals, are missing. Its magnetic order, with its orbitals, has less symmetry than the given structure, and so adds to any difference between polarisations. Domains, or warmth, would average that part out.", "The order of its spins splits polarisations that the given structure makes alike, so the spread of the onsets is unsure, and the birefringence may owe something to that order.", "A weaker band lies below the main absorption, and the onset at 1 per μm may be either's.", "The remaining notes are on the crystal's structure and ground state.", "In its magnetic order, a distortion strains the crystal by up to 2.0% and shifts atoms by up to 0.08 Å, which is averaged out in the structure that is given.", "The crystal has moments on Cu, which has no U, and in our tests on such compounds the gap in r²SCAN+U was typically a third of HSE06's."]}, "run_times": {"this_property": ["HSE06 single point with band energies (20 atoms, 3×3×3 k-mesh, bands at 5 k-points, spin-polarised): 86 s on 16 vCPUs (Intel Xeon).", "r²SCAN+U single point with independent-particle optics (20 atoms, 6×6×6 k-mesh, 170 bands, k·p interpolation between the k-points, spin-polarised): 59 s on 16 vCPUs (Intel Xeon).", "r²SCAN+U single point with independent-particle optics (20 atoms, 6×6×6 k-mesh, 1 k-point for the optics, 41 empty bands, spin-polarised): 49 s on 16 vCPUs (Intel Xeon).", "Together these used 52 vCPU-minutes."]}}